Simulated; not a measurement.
{"formula": "Ni3Si2", "space_group": "Pnma", "property": "optical response and colour of a metal", "method": {"name": "r²SCAN", "program": "dft", "known_error": "In our tests on 21 metals, its reflectance near 633 nm missed the measured one by 4 percentage points in the median, but by 19 to 28 in copper, TiN and AuAl₂, and in an earlier test by 38 in VN."}, "notes": ["The spectrum is that of independent particles, without local fields or spin–orbit coupling. The free electrons' damping isn't calculated, but taken as 0.1 eV. The transitions between bands are smeared by 0.1 eV, and their lifetimes, which would smooth peaks and dips, are left out.", "A reflectance is a flat surface's at normal incidence, and the colour is that of its mirror reflection in daylight. They and ε are means over polarisations. The film is free-standing and has that mean ε, and the sunlight is AM1.5G. The sphere is far smaller than the wavelength, and a value for a range is a mean over photon energy.", "The lowest plasmon is taken as the first energy at which ε₁ rises through zero with an ε₂ under 2, or under 5 if that zero is sharp. The strongest peak of energy loss can lie far higher. Over 8 eV ε₁ often grazes zero, so the plasmon can be many eV wide, and another zero could have counted. Its energy hasn't been tested against measurement."], "values": {"unscreened_plasma_energy_of_free_electrons_eV": 4.08, "least_unscreened_plasma_energy_over_polarisations_eV": 3.08, "polarisation_of_plasmon_and_onset": "along a", "lowest_plasmon_eV": 19.54, "interband_onset_eV": null, "reflectance_percent": {"450 nm": 40, "550 nm": 54, "633 nm": 59, "650 nm": 60}, "permittivity_at_633_nm": {"ε1": -5.0, "ε2": 15}, "interband_ε2": {"0.5 eV": 100, "0.75 eV": 55, "1 eV": 30, "1.25 eV": 22, "1.5 eV": 20, "2 eV": 15, "3 eV": 9.1, "5 eV": 11}, "plasmonic_quality_−ε1/ε2_at_633_nm": 0.33, "colour_CIELAB": {"L*": 78, "a*": 0, "b*": 14, "C*": 14}, "sunlight_absorbed_by_an_opaque_piece_percent": 40, "daylight_through_a_10_nm_film_percent": 35, "width_of_hyperbolic_range_eV": 0.0, "absorption_of_a_small_sphere_in_water_um2_per_um3": {"400 to 700 nm": 23, "700 to 1350 nm": 5.0}, "mean_interband_ε2_from_800_to_2500_nm": 40}, "structure": {"cell": {"a": 6.433, "b": 4.818, "c": 7.437}, "sites": [["Ni", "4c", 0.0884, 0.25, 0.1304], ["Ni", "8d", 0.2489, 0.5011, 0.3797], ["Si", "4c", 0.4072, 0.25, 0.637], ["Si", "4c", 0.4385, 0.25, 0.0941]], "relaxed_in": "r²SCAN", "starting_structure": "a guess, made by putting other elements into another crystal's structure, and relaxing or resizing it with learned potentials"}, "ground_state": {"method": "r²SCAN", "program": "dft", "energy_above_hull_meV_per_atom": 41, "magnetic_order": "none"}, "notes_on_the_results": {"notes": ["The free electrons' plasma energy is 4.08 eV (5.1 along a, 3.8 along b and 3.1 along c). The plasmon is given for light polarised along a, where the crystal conducts best. That polarisation's ε₁ first rises through zero at 2.82 eV, but with an ε₂ of 6.7 that is too damped to count as a plasmon. The lowest zero that is sharp, or has little loss, is the plasmon at 19.54 eV.", "Up to 8 eV, the mean ε₂ of the transitions between bands has a local peak of 11 at 5.1 eV. For light polarised along a, the ε₂ of the transitions between bands is already over 1 at 0.3 eV, the lowest energy that is looked at, so no onset is given. A clear window, in which it stays under 1 just above the plasmon, is looked for only where the plasmon lies under 5 eV.", "At 633 nm, by axis, ε is −9.4 + 12i along a, 0.62 + 20i along b and −6.3 + 14i along c. Depending on the polarisation, it reflects 65% along a, 53% along b and 59% along c, a contrast of 12 points.", "The absorption of a small sphere of it in water has no strong, clear peak between 0.5 and 5 eV. The sphere's plasmon needs ε₁ near −3.5 and a small ε₂.", "From 1.03 eV to 2.02 eV, ε₁ is negative for one polarisation and positive for another, and that is the widest of several such stretches. But to count as hyperbolic it has to be larger in size than ε₂ in both, and no such range is 0.05 eV wide. Within that stretch it comes nearest at 1.28 eV, where ε is −27 + 23i along a, 12 + 14i along b and −21 + 28i along c.", "The remaining notes are on the crystal's structure and ground state.", "Another structure of this formula, one from the Materials Project in space group Cmcm, lies 38 meV per atom below the crystal."]}, "run_times": {"this_property": ["r²SCAN single point with independent-particle optics (20 atoms, 280 k-points, 140-point k-mesh for the optics, 263 bands, k·p interpolation between the k-points): 2.3 min on 16 vCPUs (Intel Xeon)."]}}